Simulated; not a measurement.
{"formula": "CuMoO3F2", "space_group": "P2_1/m", "property": "Raman spectrum", "method": {"name": "harmonic modes at Γ, from force constants by displacements in r²SCAN, and Raman tensors by perturbation theory in PBEsol, with Placzek's formula for a powder's areas at 532 nm and 300 K, off resonance", "program": "The DFT code, with our own scripts for the modes, their symmetries and their areas", "known_error": "In our tests on 11 magnets with a gap, ten of them with a U, half of 62 measured Raman lines were met within 1.2%, and nine in ten within 3.8%."}, "notes": ["Strongest means of largest area. Widths aren't calculated, and a narrow line may stand taller.", "At third order the DFT code takes a magnet only in a GGA without a U, whose gap is usually far too narrow, and the response may then be several times too large. So the lines' areas, the permittivity and any longitudinal frequency are unsettled, and nothing that rests on them counts as a value.", "Only a few kinds of bond are examined in naming a mode's motion, so it may also stretch others.", "Scattering by magnons is left out.", "The remaining notes are on the crystal's structure and ground state.", "r²SCAN can choose the wrong magnetic order, or give one to a crystal that really has none."], "caution": "Some of these results are doubtful; see the notes after them.", "structure": {"cell": {"a": 3.656, "b": 9.633, "c": 5.223, "beta": 105.74}, "sites": [["Cu", "2a", 0, 0, 0], ["Mo", "2e", 0.2147, 0.25, 0.5277], ["O", "2e", 0.7442, 0.25, 0.6191], ["O", "4f", 0.1247, 0.1106, 0.3097], ["F", "4f", 0.3402, 0.1085, 0.8577]], "relaxed_in": "r²SCAN", "starting_structure": "a calculated one from the Open Quantum Materials Database"}, "values": {"lines_allowed_by_symmetry": 18, "strongest_line_cm-1": null, "strongest_line_percent_of_area": null, "strongest_line_efficiency_1e-9_per_cm_per_sr": null, "total_efficiency_1e-9_per_cm_per_sr": null, "lines": [{"frequency_cm-1": 44, "symmetry": "Bg", "area_percent_of_strongest": null, "kinetic_energy_and_motion": "O 50%, F 34%, Mo 17%"}, {"frequency_cm-1": 67, "symmetry": "Ag", "area_percent_of_strongest": null, "kinetic_energy_and_motion": "Mo 86%"}, {"frequency_cm-1": 140, "symmetry": "Ag", "area_percent_of_strongest": null, "kinetic_energy_and_motion": "Mo 44%, F 29%, O 27%"}, {"frequency_cm-1": 161, "symmetry": "Bg", "area_percent_of_strongest": null, "kinetic_energy_and_motion": "F 41%, Mo 38%, O 21%"}, {"frequency_cm-1": 189, "symmetry": "Ag", "area_percent_of_strongest": null, "kinetic_energy_and_motion": "F 59%, O 26%"}, {"frequency_cm-1": 216, "symmetry": "Bg", "area_percent_of_strongest": null, "kinetic_energy_and_motion": "O 81%, F 18%"}, {"frequency_cm-1": 249, "symmetry": "Ag", "area_percent_of_strongest": null, "kinetic_energy_and_motion": "F 49%, O 42%"}, {"frequency_cm-1": 278, "symmetry": "Bg", "area_percent_of_strongest": null, "kinetic_energy_and_motion": "O 70%, F 30%"}, {"frequency_cm-1": 295, "symmetry": "Ag", "area_percent_of_strongest": null, "kinetic_energy_and_motion": "O 51%, F 47%"}, {"frequency_cm-1": 306, "symmetry": "Bg", "area_percent_of_strongest": null, "kinetic_energy_and_motion": "F 74%, O 21%"}, {"frequency_cm-1": 348, "symmetry": "Bg", "area_percent_of_strongest": null, "kinetic_energy_and_motion": "O 58%, F 21%, Mo 21%"}, {"frequency_cm-1": 383, "symmetry": "Ag", "area_percent_of_strongest": null, "kinetic_energy_and_motion": "O 85%, F 15%"}, {"frequency_cm-1": 394, "symmetry": "Ag", "area_percent_of_strongest": null, "kinetic_energy_and_motion": "O 49%, Mo 37%"}, {"frequency_cm-1": 447, "symmetry": "Bg", "area_percent_of_strongest": null, "kinetic_energy_and_motion": "F 82%, O 16%"}, {"frequency_cm-1": 451, "symmetry": "Ag", "area_percent_of_strongest": null, "kinetic_energy_and_motion": "F 72%, O 27%"}, {"frequency_cm-1": 553, "symmetry": "Ag", "area_percent_of_strongest": null, "kinetic_energy_and_motion": "O 90%; stretches Mo–O"}, {"frequency_cm-1": 965, "symmetry": "Ag", "area_percent_of_strongest": null, "kinetic_energy_and_motion": "O 92%; stretches Mo–O"}, {"frequency_cm-1": 972, "symmetry": "Bg", "area_percent_of_strongest": null, "kinetic_energy_and_motion": "O 84%, Mo 16%; stretches Mo–O"}], "optical_modes_by_where_symmetry_allows_them": {"Raman": "10Ag + 8Bg", "infrared": "10Au + 11Bu"}, "mean_electronic_permittivity_in_PBEsol": null}, "ground_state": {"method": "r²SCAN", "program": "dft", "energy_above_hull_meV_per_atom": 0, "magnetic_order": "antiferromagnetic"}, "notes_on_the_results": {"notes": ["Its lines under 50 cm⁻¹ aren't counted among the strongest, in the shares or in the efficiencies. They lie close to the laser's own line, and their areas go nearly as the inverse square of an unsure frequency. As calculated, and in percent of the strongest line above 50 cm⁻¹, the area is 5 at 44 cm⁻¹.", "By the unsettled areas, the line of largest area above 50 cm⁻¹, at 965 cm⁻¹ and of symmetry Ag, has an efficiency of 2896 × 10⁻⁹ per cm and steradian, and 20% of the area of all the lines above 50 cm⁻¹. Together, they have 14200 × 10⁻⁹ per cm and steradian.", "The line at 67 cm⁻¹ is 97% as strong as the strongest, so a small error could make them change places.", "In the vibration at 965 cm⁻¹, with the largest move of an atom taken as 0.1 Å, the first-order changes of length include 0.00 to +0.11 Å for Mo–O (1.73 to 1.91 Å long, and changing most at 1.73) and −0.10 Å for Cu–O (1.89 Å long).", "For the three strongest lines above 50 cm⁻¹ by the unsettled areas, the sites with at least 15% of the kinetic energy are: O2 (92%) in the Ag line at 965 cm⁻¹; Mo (86%) in the Ag line at 67 cm⁻¹; F (59%) and O2 (15%) in the Ag line at 189 cm⁻¹. An element's sites are numbered in the structure's order.", "With a least direct gap of only 1.05 eV in PBEsol, the Raman strengths are rough, and in our test a gap of 1.2 eV gave ZnO the wrong strongest line. They grow fast as a gap narrows, so any error in the gap shows in them, and a laser of 2.33 eV that is near the real gap, or above it, gives other strengths, by resonance.", "In its harmonic spectrum, by frozen waves, a mode at Γ or on the zone's boundary is too soft, beside the calculation's noise, to be sure of its frequency or that it's real.", "The remaining notes are on the crystal's structure and ground state.", "Without a U, the gap in r²SCAN of a compound with moments on an open d shell can be several times too narrow."]}, "run_times": {"this_property": ["r²SCAN finite-difference Γ-point phonons with their ground state (28 atoms, 40 k-points, spin-polarised): 10 min on 16 vCPUs (Intel Xeon).", "PBEsol single point (28 atoms, 28 k-points, spin-polarised): 24 s on 4 vCPUs (Intel Xeon).", "PBEsol single point (28 atoms, 108 k-points, spin-polarised): 14 s on 16 vCPUs (Intel Xeon).", "PBEsol DFPT Raman tensors and χ⁽²⁾ with their ground state (28 atoms, 63 k-points, 128-point k-mesh for the field's response in a reduced basis, spin-polarised): 33 min on 16 vCPUs (AMD EPYC).", "PBEsol single point with band energies, 3 runs (28 atoms, 108 k-points, spin-polarised): from 24 s (bands at 10 k-points) to 96 s (bands at 108 k-points) on 16 vCPUs (Intel Xeon), summing to 2.5 min.", "Together these used 12 vCPU-hours."]}}